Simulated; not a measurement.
{"formula": "Rb3AsS4", "space_group": "I-43m", "property": "relaxed structure and formation energy", "method": {"name": "r²SCAN+rVV10", "program": "dft", "known_error": "On compounds with a large volume per atom in our tests, it missed measured formation enthalpies by 0.06 eV per atom and volumes by 1.7% on average. Its competing phases and elements may have used any of our builds. Put on one zero, their energies agreed within 0.13 meV per atom in nine of ten, but about one magnetic run in fifty ended in another state."}, "notes": ["A learned potential took the relaxation's first steps, and DFT finished it. No distortion of lower symmetry was looked for, except any that an order of spins or orbitals brings, so the crystal may be unstable against one.", "The hull is built from a list of measured and predicted phases of these elements, in the same method. Most of those were relaxed by a learned potential and then loosely by DFT, which in a few left the potential's cell as it was.", "The formation energy is relative to bcc Rb, grey As and orthorhombic S₈.", "The gap in r²SCAN+rVV10 is typically 20 to 30% too narrow, by our tests."], "values": {"formation_energy_eV_per_atom": -1.018, "energy_above_hull_meV_per_atom": 51, "cohesive_energy_eV_per_atom": 3.25, "band_gap_eV": 2.5, "gap_is_direct": true, "least_direct_gap_eV": 2.5, "density_g_per_cm3": 3.11, "volume_Å3_per_atom": 30.66, "magnetic_order": "none", "dimensions_of_bonding": 3, "is_polar": false, "nearest_neighbours_Å": {"As–S": 2.19, "Rb–S": 3.22}, "neighbours": {"Rb": "8 S (4 at 3.22 and 4 at 3.99 Å) and 4 Rb at 3.94 Å [distorted RbS₈ triangular dodecahedron]", "As": "4 S at 2.19 Å [AsS₄ tetrahedron]", "S": "1 As at 2.19 Å and 6 Rb (3 at 3.22 and 3 at 3.99 Å)"}, "shortest_distances_of_other_pairs_Å": {"Rb–As": 3.94}, "lowest_mixture_of_other_formulas": [{"formula": "Rb3AsS3", "space_group": "P2_13", "share_of_atoms": 0.656, "formation_energy_eV_per_atom": -1.118, "structure_is_by_analogy": true}, {"formula": "Rb2S5", "space_group": "P2_12_12_1", "share_of_atoms": 0.219, "formation_energy_eV_per_atom": -0.74, "structure_is_from": "the Materials Project"}, {"formula": "RbAsS2", "space_group": "Cc", "share_of_atoms": 0.125, "formation_energy_eV_per_atom": -0.781, "structure_is_by_analogy": true}], "energy_above_that_mixture_meV_per_atom": -25}, "structure": {"cell": {"a": 7.886}, "sites": [["Rb", "6b", 0, 0.5, 0.5], ["As", "2a", 0, 0, 0], ["S", "8c", 0.1604, 0.1604, 0.1604]], "relaxed_in": "r²SCAN+rVV10", "before_relaxation": {"source": "a calculated one, made by putting other elements into a structure from the Materials Project or the Crystallography Open Database and relaxing it with the learned potential PET-OMat", "space_group": "I-43m", "cell": {"a": 8.11}, "sites": [["Rb", "6b", 0, 0.5, 0.5], ["As", "2a", 0, 0, 0], ["S", "8c", 0.1575, 0.1575, 0.1575]]}}, "notes_on_the_results": {"notes": ["The crystal lies 51 meV per atom above another structure of this formula, one from Alexandria in space group Pnma. That structure has a formation energy of −1.069 eV per atom and 30.1 Å³ per atom, and is listed with 32 atoms in its primitive cell. On its own mesh of k-points, that structure's gap is 2.6 eV in r²SCAN+rVV10.", "No moments survive from a start with parallel spins.", "The band gap is direct, at H."]}, "run_times": {"relaxation_and_ground_state": ["The learned potential PET-MAD, first guess at the structure, which DFT may not use (8 atoms): 9 s on 4 vCPUs (AMD EPYC).", "r²SCAN+rVV10 single point, 2 runs (8 atoms): 5 s (6×6×6 k-mesh) and 7 s (32 k-points, spin-polarised) on 4 vCPUs (AMD EPYC).", "r²SCAN+rVV10 relaxation (8 atoms, 32 k-points, 5 steps): 7 s on 4 vCPUs (AMD EPYC 9R45).", "r²SCAN+rVV10 single point with band energies, 2 runs (8 atoms, 32 k-points): 6 s (bands at 2 k-points) and 10 s (bands at 19 k-points) on 4 vCPUs (Intel Xeon 6975P-C).", "Together these used 2.9 vCPU-minutes."]}}